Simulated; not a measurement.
{"formula": "La2SnO2S3", "space_group": "Pnma", "property": "surface energy and band edges", "of": {"face": "(0 1 1)", "termination": "La, with S at 0.32 Å beneath it as cut"}, "method": {"name": "r²SCAN on a slab, with HSE06 for the band edges that are marked so", "program": "dft", "known_error": "In our tests on ten faces, ionisation energies were on average 0.4 eV off in HSE06 and 0.8 in r²SCAN, and up to 1.1 and 1.7 too low (MgO), and seven faces' affinities 0.3 and 0.4 eV off on average, and up to 0.9 and 1.2; the surface energy is untested."}, "notes": ["The cut breaks 6.8 La–O (2.40 to 2.42 Å) and 6.8 La–S (3.18 Å) bonds per nm², for the two new faces together.", "The slab is bare and stoichiometric. A learned potential (PET-OMat) chose its cut and starting positions, from which r²SCAN relaxed it, with its middle held. A reconstruction may have been missed.", "The values leave out spin–orbit coupling.", "The remaining notes are on the crystal's structure and ground state.", "The gap in r²SCAN is typically 20 to 30% too narrow, by our tests."], "structure": {"cell": {"a": 5.895, "b": 19.171, "c": 5.882}, "sites": [["La", "8d", 0.2479, 0.063, 0.0019], ["Sn", "4c", 0.3462, 0.25, 0.4294], ["O", "8d", 0.0007, 0.0004, 0.7487], ["S", "4c", 0.2573, 0.25, 0.0186], ["S", "8d", 0.2437, 0.1339, 0.5128]], "relaxed_in": "r²SCAN", "starting_structure": "a calculated one from the Materials Project", "slab": {"atoms": 96, "thickness_A": 16.9, "surface_cell": {"a": 5.9, "b": 20.05, "gamma": 90.0}}}, "values": {"surface_energy_J_per_m2": 0.66, "ionisation_energy_eV": 5.11, "electron_affinity_eV": 2.97, "ionisation_energy_hse06_eV": 5.54, "electron_affinity_hse06_eV": 2.7, "gap_at_face_eV": 2.14, "tensile_surface_stress_averaged_over_directions_N_per_m": -0.1, "outer_atoms_move_out_from_slab_middle_A": {"La": -0.44}}, "ground_state": {"method": "r²SCAN", "program": "dft", "energy_above_hull_meV_per_atom": 0, "magnetic_order": "none"}, "run_times": {"this_property": ["The learned potential PET-OMat, first guess at the structure, which DFT may not use (32 atoms): 10 s on 4 vCPUs (AMD EPYC).", "The learned potential PET-OMat, screening and relaxations of candidate slabs, 3 runs (at most 128 atoms): from 2.5 min (1 face) to 13 min (15 faces) on 16 vCPUs (AMD EPYC), summing to 18 min.", "r²SCAN relaxation in a fixed cell, 6 runs (cell with vacuum): from 17 s (64 atoms, 3 k-points, 5 steps) to 54 s (96 atoms, 3 k-points, 7 steps) on 16 vCPUs (AMD EPYC), summing to 3.6 min.", "r²SCAN single point, 9 runs: from 9 s (32 atoms, 40 k-points) to 64 s (64 atoms, 16 k-points, cell with vacuum) on 16 vCPUs (AMD EPYC), summing to 4.2 min.", "r²SCAN single point, 3 runs (32 atoms): from 30 s (20 k-points) to 45 s (32 k-points) on 4 vCPUs (AMD EPYC), summing to 1.8 min.", "r²SCAN single point with band energies, 3 runs (cell with vacuum): from 94 s (96 atoms, 4 k-points, bands at 13 k-points) to 2.1 min (96 atoms, 8 k-points, bands at 13 k-points) on 16 vCPUs (AMD EPYC), summing to 5.7 min.", "r²SCAN single point with band energies, 2 runs (32 atoms, bands at 1 k-point): 23 s (12 k-points) and 27 s (18 k-points) on 4 vCPUs (AMD EPYC).", "HSE06 single point with band energies (32 atoms, 18 k-points, bands at 2 k-points): 43 s on 32 vCPUs (AMD EPYC).", "HSE06 single point, 3 runs (cell with vacuum): from 52 s (32 atoms, 9 k-points) to 2.8 min (64 atoms, 3 k-points) on 16 vCPUs (AMD EPYC), summing to 5.5 min.", "Together these used 10 vCPU-hours.", "These runs were for 3 cuts of its faces together."]}}